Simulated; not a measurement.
{"formula": "RbZnScCl6", "space_group": "P-31c", "property": "relaxed structure and formation energy", "method": {"name": "r²SCAN+rVV10", "program": "dft"}, "notes": ["A learned potential took the relaxation's first steps, and DFT finished it. No distortion of lower symmetry was looked for, except any that an order of spins or orbitals brings, so the crystal may be unstable against one.", "The hull is built from a list of measured and predicted phases of these elements, in the same method. Most of those were relaxed by a learned potential and then loosely by DFT, which in a few left the potential's cell as it was.", "In our tests the cohesive energies of 22 transition metals missed by 0.4 eV per atom on average, and a compound carries its elements' errors in proportion.", "The formation energy is relative to bcc Rb, hcp Zn, hcp Sc (ferromagnetic in r²SCAN+rVV10, unlike the real metal; the moments lower that metal by about 40 meV per Sc atom) and Cl₂ molecules.", "Our list of phases has no other structure of this formula, so none was compared.", "The gap of a halide in r²SCAN+rVV10 is typically 25 to 35% too narrow, by our tests."], "structure": {"cell": {"a": 6.407, "c": 14.458}, "sites": [["Rb", "2b", 0, 0, 0], ["Zn", "2c", "1/3", "2/3", 0.25], ["Sc", "2d", "2/3", "1/3", 0.25], ["Cl", "12i", 0.0037, 0.3722, 0.1519]], "relaxed_in": "r²SCAN+rVV10", "before_relaxation": {"source": "a calculated one from the Alexandria database", "space_group": "P-31c", "cell": {"a": 6.542, "c": 14.728}, "sites": [["Rb", "2b", 0, 0, 0], ["Zn", "2c", "1/3", "2/3", 0.25], ["Sc", "2d", "2/3", "1/3", 0.25], ["Cl", "12i", 0.0016, 0.3782, 0.1526]]}}, "values": {"formation_energy_eV_per_atom": -2.108, "energy_above_hull_meV_per_atom": 32, "cohesive_energy_eV_per_atom": 3.73, "band_gap_eV": 4.2, "gap_is_direct": true, "least_direct_gap_eV": 4.2, "density_g_per_cm3": 2.64, "volume_Å3_per_atom": 28.56, "magnetic_order": "none", "dimensions_of_bonding": 3, "is_polar": false, "nearest_neighbours_Å": {"Zn–Cl": 2.46, "Sc–Cl": 2.49, "Rb–Cl": 3.23}, "neighbours": {"Rb": "6 Cl at 3.23 Å [RbCl₆ octahedron, angles 79 to 101°]", "Zn": "6 Cl at 2.46 Å [ZnCl₆ octahedron, angles 84 to 97°]", "Sc": "6 Cl at 2.49 Å [ScCl₆ octahedron, angles 83 to 97°]", "Cl": "1 Zn at 2.46 Å, 1 Sc at 2.49 Å (Zn–Cl–Sc 97°) and 1 Rb at 3.23 Å"}, "shortest_distances_of_other_pairs_Å": {"Zn–Sc": 3.7}, "lowest_mixture_of_other_formulas": [{"formula": "Rb3Sc2Cl9", "space_group": "R-3c", "share_of_atoms": 0.518, "formation_energy_eV_per_atom": -2.495, "structure_is_by_analogy": true}, {"formula": "ZnCl2", "space_group": "P4_2/nmc", "share_of_atoms": 0.333, "formation_energy_eV_per_atom": -1.424, "structure_is_from": "the Materials Project"}, {"formula": "ScCl3", "space_group": "R-3", "share_of_atoms": 0.148, "formation_energy_eV_per_atom": -2.51, "structure_is_from": "the Materials Project"}], "energy_above_that_mixture_meV_per_atom": 32}, "notes_on_the_results": {"notes": ["Through its 6 Cl, Zn shares edges with 3 Sc. Through its 6 Cl, Sc shares edges with 3 Zn. That count leaves out Rb.", "No moments survive from a start with parallel spins.", "The band gap is direct, at Γ."], "on_the_method": {"known_error": "On compounds with a large volume per atom in our tests, it missed measured formation enthalpies by 0.06 eV per atom and volumes by 1.7% on average. Its competing phases and elements may have used any of our builds. Put on one zero, their energies agreed within 0.13 meV per atom in nine of ten, but about one magnetic run in fifty ended in another state."}}, "run_times": {"relaxation_and_ground_state": ["The learned potential PET-MAD, first guess at the structure, which DFT may not use (18 atoms): 15 s on 4 vCPUs (AMD EPYC).", "r²SCAN+rVV10 single point (18 atoms, 32 k-points, spin-polarised): 33 s on 4 vCPUs (Intel Xeon).", "r²SCAN+rVV10 single point (18 atoms, 108 k-points): 9 s on 16 vCPUs (Intel Xeon).", "r²SCAN+rVV10 relaxation (18 atoms, 32 k-points, 6 steps): 9 s on 16 vCPUs (AMD EPYC).", "r²SCAN+rVV10 single point with band energies, 2 runs (18 atoms, 32 k-points): 4 s (bands at 15 k-points) and 10 s (bands at 38 k-points) on 16 vCPUs.", "Together these used 12 vCPU-minutes."]}}